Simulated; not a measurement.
{"formula": "SrMg12", "space_group": "I4/mmm", "property": "orbital make-up of the electronic states", "method": {"name": "r²SCAN, with Löwdin's projections of the states", "program": "our DFT code", "known_error": "In our tests on 61 crystals, our DFT code and VASP agreed within 0.05 eV on a centre and 1 point on a share nine times in ten, but another choice of orbitals often changes a share by 10 to 60% of itself, and typically moves a centre by 0.1 eV, or by 0.3 for an early metal's d and 0.7 for a metal's p."}, "notes": ["Our DFT code projects the states on free atoms' orbitals, made orthogonal by Löwdin's method, and our own script averages over energy, so counts and shares are approximate.", "Densities of states are of both spins, and are converged to about 5%, except beside narrow peaks and in dips. Those at the Fermi level are averaged over about 0.1 eV, so beside a steep edge they take in its tail.", "The empty d shell of Sr is projected on for the shares, and not for the counts.", "The d shell of Sr is wide enough to take in part of the neighbours' states, so its weight at the Fermi level can be too high."], "caution": "Some of these results are doubtful; see the notes after them.", "values": {"states_at_the_fermi_level_per_eV_per_atom": 0.34, "mean_states_per_eV_per_atom_in_ranges_from_the_fermi_level": {"−1.5 to 0 eV": 0.45, "−0.3 to 0 eV": 0.47, "0 to 0.3 eV": 0.41, "0 to 1.5 eV": 0.4}, "shares_at_the_fermi_level_percent": {"Sr 4d": 21, "the rest": 79}, "states_at_the_fermi_level_per_eV_per_atom_of_its_element": {"Sr 4d": 0.95}}, "structure": {"cell": {"a": 10.445, "c": 5.934}, "sites": [["Sr", "2a", 0, 0, 0], ["Mg", "8f", 0.25, 0.25, 0.25], ["Mg", "8i", 0.3547, 0, 0], ["Mg", "8j", 0.2818, 0.5, 0]], "relaxed_in": "r²SCAN", "starting_structure": "a calculated one from the Alexandria database"}, "ground_state": {"method": "r²SCAN", "program": "our DFT code", "energy_above_hull_meV_per_atom": 6, "magnetic_order": "none"}, "notes_on_the_results": {"notes": ["This analysis names no shell of its elements.", "Within 1.5 eV of the Fermi level the density of states, per eV and atom and averaged over about 0.1 eV, is highest (0.57) at the upper end of that range. Within 1.5 eV of the Fermi level it is lowest (0.32) at +0.50 eV.", "The rest of the states lies in shells that aren't named, such as most elements' outer s, or in no orbital, as between the atoms. At the Fermi level it is so large that the named shells are a poor description. Most metals' empty p shells aren't projected on, so their neighbours' counts and shares take in part of that weight."]}, "run_times": {"this_property": ["Our DFT code, r²SCAN single point with density of states (13 atoms, 7×7×7 k-mesh, 13×13×13 k-mesh for the density of states): 28 s on 16 vCPUs (AMD EPYC)."]}}